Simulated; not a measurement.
{"formula": "K6Br5Cl", "space_group": "C2/m", "property": "electric field gradients and quadrupole couplings", "method": {"name": "r²SCAN+rVV10", "program": "dft", "known_error": "In our tests on 74 crystals, 83 quadrupole couplings of various elements lay typically 10% from the measured ones, and within 25% four times in five, though small ones can be far off."}, "notes": ["The gradients are for atoms at rest. Vzz is the tensor's principal value of largest size. A coupling is the size of eQVzz/h, for the isotope's tabulated quadrupole moment Q (Stone, IAEA, INDC(NDS)-0833, 2021). A site's number counts its element's sites in the structure's order.", "The remaining notes are on the crystal's structure and ground state.", "The gap of a halide in r²SCAN+rVV10 is typically 25 to 35% too narrow, by our tests."], "structure": {"cell": {"a": 7.95, "b": 13.768, "c": 7.948, "beta": 109.48}, "sites": [["K", "4i", 0.2567, 0, 0.7462], ["K", "8j", 0.2446, 0.3372, 0.7456], ["Br", "2a", 0, 0, 0], ["Br", "4g", 0, 0.3313, 0], ["Br", "4h", 0, 0.1664, 0.5], ["Cl", "2d", 0, 0.5, 0.5]], "relaxed_in": "r²SCAN+rVV10", "starting_structure": "a calculated one from the Alexandria database"}, "values": {"sites": {"K1": {"Vzz_1e21_V_per_m2": 0.199, "asymmetry": 0.49, "isotope": "39K", "quadrupole_coupling_size_MHz": 0.29, "highest_NQR_line_MHz": 0.151}, "K2": {"Vzz_1e21_V_per_m2": 0.192, "asymmetry": 0.28, "isotope": "39K", "quadrupole_coupling_size_MHz": 0.281, "highest_NQR_line_MHz": 0.142}, "Br1": {"Vzz_1e21_V_per_m2": -0.97, "asymmetry": 0.22, "isotope": "79Br", "quadrupole_coupling_size_MHz": 7.26, "highest_NQR_line_MHz": 3.66}, "Br2": {"Vzz_1e21_V_per_m2": -0.6, "asymmetry": 0.37, "isotope": "79Br", "quadrupole_coupling_size_MHz": 4.49, "highest_NQR_line_MHz": 2.3}, "Br3": {"Vzz_1e21_V_per_m2": -0.68, "asymmetry": 0.01, "isotope": "79Br", "quadrupole_coupling_size_MHz": 5.08, "highest_NQR_line_MHz": 2.54}, "Cl": {"Vzz_1e21_V_per_m2": 0.06, "asymmetry": 0.15, "Vzz_axis": "at 31° to its shortest bond (to K)", "isotope": "35Cl", "quadrupole_coupling_size_MHz": 0.119, "highest_NQR_line_MHz": 0.06}}}, "ground_state": {"method": "r²SCAN+rVV10", "program": "dft", "energy_above_hull_meV_per_atom": 2, "magnetic_order": "none"}, "notes_on_the_results": {"notes": ["By Löwdin's projections, Cl's p orbital along the axis of Vzz holds 1.94 electrons, and the two across it 1.94 each on average. These counts move charge from anions to cations, so they compare only between sites with like neighbours, and to about 0.03 electron. In our tests an imbalance of under 0.2 electron followed the gradient poorly."]}, "run_times": {"this_property": ["r²SCAN+rVV10 single point with electric field gradients (12 atoms, 96 k-points): 9 s on 16 vCPUs (AMD EPYC).", "r²SCAN+rVV10 single point (12 atoms, 96 k-points): 13 s on 16 vCPUs (AMD EPYC).", "Together these used 5.9 vCPU-minutes."]}}